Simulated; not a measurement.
{"formula": "Sr4AuZn3", "space_group": "Pmm2", "property": "relaxed structure and formation energy", "method": {"name": "r²SCAN", "program": "dft", "known_error": "On alloys and other crystals with few anions or none in our tests, it missed measured formation enthalpies by 0.05 eV per atom and volumes by 1.5% on average. Its competing phases and elements may have used any of our builds. Put on one zero, their energies agreed within 0.13 meV per atom in nine of ten, but about one magnetic run in fifty ended in another state."}, "notes": ["A learned potential took the relaxation's first steps, and DFT finished it. No distortion of lower symmetry was looked for, except any that an order of spins or orbitals brings, so the crystal may be unstable against one.", "The values with spin–orbit coupling rest on a further run, with no atom moved. All the others leave it out.", "The hull is built from a list of measured and predicted phases of these elements, in the same method. Most of those were relaxed by a learned potential and then loosely by DFT, which in a few left the potential's cell as it was.", "In our tests the cohesive energies of 22 transition metals missed by 0.4 eV per atom on average, and a compound carries its elements' errors in proportion.", "The states at the Fermi level are averaged over about 0.1 eV.", "A label such as Sr1 counts that element's sites, in the structure's order.", "The formation energy is relative to fcc Sr (ferromagnetic in r²SCAN, unlike the real metal; the moments lower that metal by about 8 meV per Sr atom), fcc Au and hcp Zn.", "Our list of phases has no other structure of this formula, so none was compared."], "structure": {"cell": {"a": 4.613, "b": 4.557, "c": 11.739}, "sites": [["Sr", "1a", 0, 0, 0], ["Sr", "1b", 0, 0.5, 0.2901], ["Sr", "1c", 0.5, 0, 0.5084], ["Sr", "1d", 0.5, 0.5, 0.7902], ["Au", "1a", 0, 0, 0.7094], ["Zn", "1b", 0, 0.5, 0.5903], ["Zn", "1c", 0.5, 0, 0.2007], ["Zn", "1d", 0.5, 0.5, 0.0914]], "relaxed_in": "r²SCAN", "before_relaxation": {"source": "a calculated one from the Alexandria database", "space_group": "Pmm2", "cell": {"a": 4.537, "b": 4.607, "c": 12.011}, "sites": [["Sr", "1a", 0, 0, 0], ["Sr", "1b", 0, 0.5, 0.2918], ["Sr", "1c", 0.5, 0, 0.5088], ["Sr", "1d", 0.5, 0.5, 0.7893], ["Au", "1a", 0, 0, 0.7122], ["Zn", "1b", 0, 0.5, 0.5857], ["Zn", "1c", 0.5, 0, 0.2058], ["Zn", "1d", 0.5, 0.5, 0.0874]]}}, "values": {"formation_energy_eV_per_atom": -0.358, "energy_above_hull_meV_per_atom": 5, "cohesive_energy_eV_per_atom": 2.24, "band_gap_eV": 0.0, "states_at_fermi_level_per_eV_per_atom": 0.75, "unenhanced_sommerfeld_coefficient_mJ_per_K2_per_mol_of_atoms": 1.76, "density_g_per_cm3": 5.0, "volume_Å3_per_atom": 30.85, "magnetic_order": "none", "formation_energy_with_spin_orbit_eV_per_atom": -0.363, "band_gap_with_spin_orbit_eV": 0.0, "states_at_fermi_level_with_spin_orbit_per_eV_per_atom": 0.74, "dimensions_of_bonding": 3, "is_polar": true, "nearest_neighbours_Å": {"Zn–Zn": 2.61, "Au–Zn": 2.67, "Sr–Zn": 3.28, "Sr–Au": 3.3}, "neighbours": {"Sr1": "6 Zn (2 at 3.30 and 4 at 3.42 Å), 1 Au at 3.41 Å and 6 Sr (4 at 4.07 and 2 at 4.10 Å)", "Sr2": "7 Zn (2 at 3.28, 4 at 3.41 and 1 at 3.52 Å) and 6 Sr (2 at 4.10 and 4 at 4.13 Å)", "Sr3": "2 Au at 3.30 Å, 5 Zn (4 at 3.38 and 1 at 3.61 Å) and 6 Sr (2 at 4.02 and 4 at 4.13 Å)", "Sr4": "3 Zn (2 at 3.29 and 1 at 3.54 Å), 4 Au at 3.38 Å and 6 Sr (2 at 4.02 and 4 at 4.07 Å)", "Au": "2 Zn at 2.67 Å (117° apart) and 7 Sr (2 at 3.30, 4 at 3.38 and 1 at 3.41 Å)", "Zn1": "2 Au at 2.67 Å (117° apart) and 7 Sr (2 at 3.29, 4 at 3.38 and 1 at 3.52 Å)", "Zn2 and Zn3": "2 Zn at 2.61 Å (121° apart) and 7 Sr at 3.28 to 3.61 Å"}, "lowest_mixture_of_other_formulas": [{"formula": "Sr2Au", "space_group": "Pbca", "share_of_atoms": 0.375, "formation_energy_eV_per_atom": -0.59, "structure_is_by_analogy": true}, {"formula": "SrZn2", "space_group": "Imma", "share_of_atoms": 0.375, "formation_energy_eV_per_atom": -0.246, "structure_is_from": "the Materials Project"}, {"formula": "SrZn", "space_group": "Pnma", "share_of_atoms": 0.25, "formation_energy_eV_per_atom": -0.201, "structure_is_from": "the Materials Project"}], "energy_above_that_mixture_meV_per_atom": 5}, "notes_on_the_results": {"notes": ["The relaxed crystal is itself among the listed phases, one from Alexandria.", "No lower state came from starting with parallel spins."]}, "run_times": {"relaxation_and_ground_state": ["The learned potential PET-MAD, first guess at the structure, which DFT may not use (8 atoms): 21 s on 4 vCPUs (AMD EPYC).", "r²SCAN single point, 5 runs (8 atoms): from 9 s (128 k-points, light settings) to 49 s (36 k-points, spin-polarised) on 4 vCPUs, summing to 2.4 min.", "r²SCAN relaxation (8 atoms, 168 k-points, 7 steps): 77 s on 4 vCPUs (Intel Xeon Platinum 8124M).", "r²SCAN single point with band energies (8 atoms, 196 k-points, bands at 158 k-points): 41 s on 4 vCPUs (Intel Xeon 6975P-C).", "r²SCAN single point with density of states (8 atoms, 96 k-points, 768-point k-mesh for the density of states): 55 s on 4 vCPUs (Intel Xeon 6975P-C).", "r²SCAN+SOC single point with density of states (8 atoms, 96 k-points, 768-point k-mesh for the density of states): 96 s on 4 vCPUs (Intel Xeon 6975P-C).", "Together these used 29 vCPU-minutes."]}}